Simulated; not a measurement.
{"formula": "NaBN2H6", "space_group": "P2_1/c", "property": "band gap", "method": {"name": "HSE06, without phonons or spin–orbit coupling, but for the values that name the coupling", "program": "dft"}, "notes": ["HSE06's band edges were sought on its k-mesh, at points where the ground state's bands lie at or near their edges, and where its own levels pointed to a narrower gap. So a place that symmetry doesn't fix is usually taken from those bands, and is only rough.", "Coordinates of k are in the reciprocal axes of the conventional cell."], "values": {"band_gap_eV": 5.84, "gap_type": "indirect, but nearly direct", "valence_top_at": "Γ", "conduction_bottom_at": "near k = (0.24, 0, −0.4)", "least_direct_gap_eV": 5.86, "least_direct_gap_at": "near k = (0.25, 0, −0.36)", "band_gap_with_spin_orbit_eV": 5.84}, "structure": {"cell": {"a": 5.032, "b": 7.804, "c": 10.152, "beta": 116.59}, "sites": [["Na", "4e", 0.1423, 0.0921, 0.3278], ["B", "4e", 0.1556, 0.737, 0.9589], ["N", "4e", 0.0693, 0.6936, 0.5756], ["N", "4e", 0.3103, 0.6005, 0.692], ["H", "4e", 0.0652, 0.1775, 0.6453], ["H", "4e", 0.0989, 0.1074, 0.9686], ["H", "4e", 0.2671, 0.6498, 0.4117], ["H", "4e", 0.3427, 0.6228, 0.0126], ["H", "4e", 0.4298, 0.6872, 0.7713], ["H", "4e", 0.452, 0.5575, 0.652]], "relaxed_in": "r²SCAN", "starting_structure": "a measured one from the Crystallography Open Database"}, "ground_state": {"method": "r²SCAN", "program": "dft", "energy_above_hull_meV_per_atom": 218, "band_gap_eV": 4.88, "magnetic_order": "none"}, "notes_on_the_results": {"notes": ["Spin–orbit coupling doesn't change the gap in r²SCAN on this structure, and so is taken not to change HSE06's."], "on_the_method": {"known_error": "In our tests on crystals other than halides to which it gave 4 to 6 eV, HSE06 missed 14 measured band gaps by 0.4 eV on average, nearly always too narrow, and 28 edges of absorption by as much, either way."}}, "run_times": {"this_property": ["HSE06 single point with band energies (40 atoms, 16 k-points, bands at 6 k-points): 26 s on 16 vCPUs (AMD EPYC).", "r²SCAN+SOC single point with band energies (40 atoms, 36 k-points, with a search for the band edges over many further k-points): 14 s on 16 vCPUs (AMD EPYC).", "Together these used 11 vCPU-minutes.", "Of these, the runs added for a study of the band edges with spin–orbit coupling (methods run: r²SCAN+SOC) used 3.7 vCPU-minutes.", "A calculation may also rest on runs that weren't added for it."]}}